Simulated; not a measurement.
{"formula": "BaYF5", "space_group": "P2_1/m", "property": "effective masses", "method": {"name": "r²SCAN without spin–orbit coupling or phonons, as the bare bands' conductivity masses, averaged over each edge's carriers at 300 K", "program": "The DFT code and BoltzTraP2 26.3.1", "known_error": "We have no test on bands as narrow as its holes', whose masses depend strongly on the functional, and whose real carriers often hop as small polarons, while in our tests the electrons' masses of 12 semiconductors were 8% off HSE06's."}, "notes": ["A carrier's mass is the harmonic mean over directions.", "The distance to the next band is the least at one k-point, among the states within 0.1 eV of the edge.", "Values are capped at 50 mₑ. A heavier mass is only rough, and the interpolation's noise can make it far too light.", "Coordinates of k are in the reciprocal axes of the conventional cell.", "The remaining notes are on the crystal's structure and ground state.", "The gap of a halide in r²SCAN is typically 25 to 35% too narrow, by our tests."], "values": {"electron_mass_mₑ": 0.69, "electron_masses_by_direction_mₑ": {"along b": 0.67, "at 3° from c": 0.69, "at 3° from the normal to the bc plane": 0.7}, "electron_density_of_states_mass_mₑ": 0.67, "effective_density_of_conduction_states_at_300_K_per_cm3": 1.4e+19, "conduction_bottom_at": "Γ", "distance_to_the_next_conduction_band_eV": 0.85, "hole_mass_mₑ": 3.8, "hole_masses_by_direction_mₑ": {"along b": 1.6, "along [10−1]": 5.9, "at 3° from [101]": "over 50"}, "hole_density_of_states_mass_mₑ": 7.2, "effective_density_of_valence_states_at_300_K_per_cm3": 4.9e+20, "valence_top_at": "zone-boundary point k = (0.5, 0, 0)", "distance_to_the_next_valence_band_eV": 0.03}, "structure": {"cell": {"a": 7.56, "b": 7.556, "c": 7.975, "beta": 91.12}, "sites": [["Ba", "2e", 0.1406, 0.25, 0.0343], ["Ba", "2e", 0.6675, 0.25, 0.763], ["Y", "2e", 0.2127, 0.25, 0.5203], ["Y", "2e", 0.6883, 0.25, 0.2419], ["F", "2e", 0.0225, 0.25, 0.723], ["F", "2e", 0.4843, 0.25, 0.047], ["F", "2e", 0.5146, 0.25, 0.4604], ["F", "2e", 0.9342, 0.25, 0.3895], ["F", "4f", 0.1783, 0.5844, 0.9559], ["F", "4f", 0.2322, 0.0616, 0.316], ["F", "4f", 0.3405, 0.0462, 0.6904]], "relaxed_in": "r²SCAN", "starting_structure": "a calculated one from the Alexandria database"}, "ground_state": {"method": "r²SCAN", "program": "dft", "energy_above_hull_meV_per_atom": 62, "magnetic_order": "none"}, "notes_on_the_results": {"notes": ["Holes, whose edge lies at the zone-boundary point k = (0.5, 0, 0): 1.65 mₑ along b, 5.87 along [10−1] and 220 at 3° from [101], with a harmonic mean of 3.84. Their density-of-states mass, with all bands and valleys, is 7.21 mₑ. At the edge's own wavevector, the next band lies 0.19 eV lower. Among the states within 0.1 eV of the edge, that vertical distance falls to about 0.03 eV.", "The remaining notes are on the crystal's structure and ground state.", "Another structure of this formula, one from the Materials Project in space group C2/c, lies 54 meV per atom below the crystal."]}, "run_times": {"this_property": ["r²SCAN single point with band energies, 5 runs (28 atoms, 3×3×3 k-mesh): from 12 s (bands at 44 k-points) to 48 s (bands at 320 k-points) on 16 vCPUs (AMD EPYC), summing to 2.8 min.", "r²SCAN single point with band energies (28 atoms, 3×3×3 k-mesh, bands at 1 k-point): 14 s on 4 vCPUs (AMD EPYC).", "BoltzTraP2, band interpolation and Boltzmann transport (28 atoms, 8 bands, 419 irreducible k-points): 5 s on 4 vCPUs (AMD EPYC).", "Together these used 46 vCPU-minutes."]}}